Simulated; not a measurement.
{"formula": "Cu2InAlS4", "space_group": "I-4", "property": "point defect", "of": {"defect": "Sn on In's site"}, "method": {"name": "DD-RSH-CAM supercell at one k-point, with the atoms held where r²SCAN left them after a search in PBEsol, and corrected for its size", "program": "VASP 6.6.1, with our DFT code for the band gap and the permittivities, and pydefect 0.10.1 for the correction", "known_error": "Seventeen donors' levels were 0.19 eV from measured ones on average, but the six deeper than 0.1 eV were 0.4 off and the worst 1.7."}, "notes": ["Charges from +1 to −1 were calculated, in a supercell of 48 atoms whose images lie 10.1 Å apart. There, at one mean-value k-point, away from Γ, VASP relaxed ten defect structures with PBEsol, and then, with r²SCAN, the best at each charge that the defect held. A relaxation stops, often at its first step in the second functional, once it is predicted to gain under 4 meV more in the first or 8 meV in the second, and that gain is counted. One that runs out of steps may have up to 50 meV left. The size correction (after Kumagai and Oba) uses a static permittivity of 9.2 to 9.7 by axis.", "Only the nearest neighbours are listed, so longer bonds may be left out.", "The remaining notes are on the crystal's structure and ground state.", "r²SCAN puts Cu's and Ag's filled d levels too high, so such a compound's gap is typically 0.6 to 1.1 eV too narrow, and can close."], "structure": {"cell": {"a": 5.406, "c": 10.805}, "sites": [["Cu", "2a", 0, 0, 0], ["Cu", "2c", 0, 0.5, 0.25], ["In", "2b", 0, 0, 0.5], ["Al", "2d", 0, 0.5, 0.75], ["S", "8g", 0.2319, 0.2399, 0.8674]], "relaxed_in": "r²SCAN", "starting_structure": "a calculated one from the Materials Project"}, "values": {"host_band_gap_eV": 2.72, "stable_charges": [1, 0, -1], "transition_levels": [{"charges": "+1/0", "above_valence_band_eV": 1.91, "below_conduction_band_eV": 0.81}, {"charges": "0/-1", "above_valence_band_eV": 2.17, "below_conduction_band_eV": 0.55}]}, "ground_state": {"method": "r²SCAN", "program": "our DFT code", "energy_above_hull_meV_per_atom": 5, "magnetic_order": "none"}, "notes_on_the_results": {"notes": ["VASP then ran DD-RSH-CAM on three of the defect's structures and on the perfect cell, with the atoms held. Those are the states that were stable in r²SCAN or might become so, and the hybrid hasn't tested any other charge. The valence-band top is the perfect cell's highest level, moved by r²SCAN's step from its k-point to the true top, and the gap of 2.7 eV is DD-RSH-CAM's by our DFT code. DD-RSH-CAM's share of exact exchange falls from 100% at short range to 14% at long range, which is the inverse of the crystal's electronic permittivity, and is half way between at 0.4 Å. In our tests DD-RSH-CAM gives Cu₂O its measured gap, but makes those of CuCl, CuBr and CuI 0.5 to 0.8 eV too wide.", "As the Fermi level rises through the gap, the defect's charge goes from +1 to 0, then −1. (+1/0) lies 1.91 eV above the valence-band top and 0.81 eV below the conduction-band bottom. (0/−1) lies 2.17 eV above the valence-band top and 0.55 eV below the conduction-band bottom.", "Counting from the valence-band top, the study from r²SCAN's energies, in HSE06's gap of 2.1 eV, has (+1/0) at 1.33 eV; (0/−1) at 1.72 eV. That puts (+1/0) 0.74 eV and (0/−1) 0.34 eV below HSE06's conduction-band bottom.", "At a charge of +1, it has 4 S at 2.45 Å, where In had 4 S at 2.48 Å. At a charge of 0, with one unpaired electron and 88% of the atoms' spin on one Sn and four S, it has 4 S at 2.60 Å, where In had 4 S at 2.48 Å. At a charge of −1, it has 4 S at 2.73 Å, where In had 4 S at 2.48 Å."]}, "run_times": {"this_property": ["Our DFT code, r²SCAN DFPT permittivity and Born charges with their ground state (8 atoms, 128 k-points, further k-points of its own for the field's response): 34 s on 16 vCPUs (AMD EPYC).", "Our DFT code, RPA@r²SCAN dielectric matrix at one q-point with its ground state (8 atoms, 4 k-points, 659 empty bands, 150 eV screening cutoff): 13 s on 16 vCPUs (AMD EPYC).", "Our DFT code, DD-RSH-CAM single point (8 atoms, 5×5×5 k-mesh): 54 s on 16 vCPUs (AMD EPYC).", "Our DFT code, r²SCAN single point (8 atoms, 75 k-points): 6 s on 4 vCPUs (Intel Xeon 6975P-C).", "Our DFT code, HSE06 single point (8 atoms, 5×5×5 k-mesh): 42 s on 16 vCPUs (AMD EPYC).", "Our DFT code, r²SCAN single point with band energies (8 atoms, 128 k-points, bands at 4 k-points): 8 s on 4 vCPUs (AMD EPYC).", "Our DFT code, r²SCAN DFPT Γ-point phonons, permittivity and Born charges with their ground state (8 atoms, 128 k-points, further k-points of its own for the field's response): 32 s on 16 vCPUs (AMD EPYC 9R45).", "pydefect, finite-size charge corrections, 16 runs: 2 to 4 s each on 4 vCPUs, summing to 44 s.", "Its runs, timed or not, include those on the perfect crystal, and the semilocal search for the defect's structures."]}}